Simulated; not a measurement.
{"formula": "Ba5Bi2", "space_group": "C2/c", "property": "electric field gradients and quadrupole couplings", "method": {"name": "r²SCAN+rVV10", "program": "dft", "known_error": "In our tests on 74 crystals, none a known magnet or with a U, 83 quadrupole couplings lay typically 10% from the measured ones, but small ones can be far off, and in four salts with nearly degenerate d orbitals Fe's Mössbauer splittings were mostly 1.6 to 3 times too large."}, "notes": ["The gradients are for atoms at rest. Vzz is the tensor's principal value of largest size. A coupling is the size of eQVzz/h, for the isotope's tabulated quadrupole moment Q (Stone, IAEA, INDC(NDS)-0833, 2021, and for Bi arXiv:2503.19488). A site's number counts its element's sites in the structure's order. The gradients are calculated with harder PAW data than usual, which can change the gradients at elements other than Bi by about a tenth.", "Spin–orbit coupling is left out, which can move the gradients at and beside Bi. In our tests it moved some heavy elements' by next to nothing, and Bi's in Bi₂Se₃ by over half.", "The remaining notes are on the crystal's structure and ground state.", "Without spin–orbit coupling, the gap in r²SCAN+rVV10 of a compound of Pb, Bi or Po can be far wider than the real one, as it is in PbTe and Bi₂Te₃.", "r²SCAN+rVV10 can choose the wrong magnetic order, or give one to a crystal that really has none."], "caution": "Some of these results are doubtful; see the notes after them.", "values": {"sites": {"Ba1": {"Vzz_1e21_V_per_m2": -6.95, "asymmetry": 0.98, "isotope": "137Ba", "quadrupole_coupling_size_MHz": 39.6, "highest_NQR_line_MHz": 22.7}, "Ba2": {"Vzz_1e21_V_per_m2": -8.9, "asymmetry": 0.73, "isotope": "137Ba", "quadrupole_coupling_size_MHz": 50.8, "highest_NQR_line_MHz": 27.6}, "Ba3": {"Vzz_1e21_V_per_m2": 7.97, "asymmetry": 0.42, "isotope": "137Ba", "quadrupole_coupling_size_MHz": 45.5, "highest_NQR_line_MHz": 23.4}, "Bi": {"Vzz_1e21_V_per_m2": 15.8, "asymmetry": 0.85, "isotope": "209Bi", "quadrupole_coupling_size_MHz": 161, "highest_NQR_line_MHz": 25.2}}}, "structure": {"cell": {"a": 18.917, "b": 7.81, "c": 9.388, "beta": 97.6}, "sites": [["Ba", "4e", 0, 0.1076, 0.25], ["Ba", "8f", 0.0887, 0.385, 0.925], ["Ba", "8f", 0.2222, 0.0838, 0.3194], ["Bi", "8f", 0.1067, 0.1863, 0.5861]], "relaxed_in": "r²SCAN+rVV10", "starting_structure": "a calculated one from the Alexandria database"}, "ground_state": {"method": "r²SCAN+rVV10", "program": "dft", "energy_above_hull_meV_per_atom": 27, "magnetic_order": "ferrimagnetic", "kind_of_order_is_decided_in_this_method": false}, "notes_on_the_results": {"notes": ["By Löwdin's projections, Bi's p orbital along the axis of Vzz holds 1.28 electrons, and the two across it 1.32 each on average. These counts move charge from anions to cations, so they compare only between sites with like neighbours, and to about 0.03 electron. In our tests an imbalance of under 0.2 electron followed the gradient poorly.", "The gradients are those of the magnetic state, whose order, uneven filling of the orbitals or slight distortion can give a site a gradient or an asymmetry that the structure's symmetry forbids. Where it makes a site's atoms differ, the largest is given. Vzz runs from +15.0 to +15.8 at Bi, from −8.90 to −8.12 at Ba2 and from +6.26 to +7.97 at Ba3. An NQR line leaves out the hyperfine field of that order, which would split it.", "Where the asymmetry is near 1, Vzz's sign and axis say little.", "The remaining notes are on the crystal's structure and ground state.", "The magnetic order is undecided, since a rougher run with opposed spins, which are slight within the atomic spheres, ended near or below parallel spins and wasn't followed up.", "In its magnetic order, a distortion shifts atoms by up to 0.04 Å, which is averaged out in the structure that is given."]}, "run_times": {"this_property": ["r²SCAN+rVV10 single point with electric field gradients (14 atoms, 160 k-points, spin-polarised, 800 eV cutoff): 17 min on 16 vCPUs (AMD EPYC).", "r²SCAN+rVV10 single point (14 atoms, 160 k-points, spin-polarised): 20 min on 16 vCPUs (AMD EPYC).", "Together these used 9.8 vCPU-hours."]}}